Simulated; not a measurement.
{"formula": "YNbO4", "space_group": "C2/c", "property": "pair of antisites", "of": {"defect": "Nb and Y on each other's sites", "charge": 0}, "method": {"name": "r²SCAN supercell, relaxed in a fixed cell", "program": "dft", "known_error": "It wasn't checked against measurement; in seven tests a larger cell changed it by up to 0.34 eV, and may change it by more where the two atoms aren't neighbours or leave their sites."}, "notes": ["Two nearby atoms of unlike elements, from among Nb and Y, were exchanged in a supercell of 72 atoms that repeats every 10.1 Å, and all atoms were relaxed in the fixed cell.", "Only the neutral defect was calculated, though in a crystal with a gap a charged one may cost less.", "The remaining notes are on the crystal's structure and ground state.", "In a wide-gap oxide of Ti, V, Nb, Ta, Mo or W, the gap in r²SCAN is typically 0 to 15% below the measured edge of absorption, by our tests."], "structure": {"cell": {"a": 7.084, "b": 10.985, "c": 5.093, "beta": 131.81}, "sites": [["Y", "4e", 0, 0.1285, 0.25], ["Nb", "4e", 0, 0.6081, 0.25], ["O", "8f", 0.1604, 0.2896, 0.6617], ["O", "8f", 0.2469, 0.4675, 0.2017]], "relaxed_in": "r²SCAN", "starting_structure": "a measured one from the Crystallography Open Database"}, "values": {"energy_to_exchange_two_nearby_atoms_eV": 2.6}, "ground_state": {"method": "r²SCAN", "program": "dft", "energy_above_hull_meV_per_atom": 0, "magnetic_order": "none"}, "notes_on_the_results": {"notes": ["The cheapest pair is Nb–Y (3.55 Å), whose exchange takes 2.60 eV.", "The mean distance to the atoms that were nearest to each site goes from 1.89 to 2.18 Å with Y on Nb's site and from 2.36 to 2.17 Å with Nb on Y's site. The distances that shorten by 0.4 Å or more, to under 3.6 Å, are 1 Nb–O from 2.31 to 1.85 Å, 1 Nb–O from 3.02 to 2.59 Å, 1 O–O from 3.41 to 2.82 Å, 2 O–O from 3.72 to 3.22 Å and 1 O–O from 3.84 to 3.39 Å.", "The crystal's gap in r²SCAN is 4.14 eV, and the swap leaves 2.0 empty states in it, about 3.5 eV above the valence band. Further empty levels lie down to about 0.3 eV under the conduction band.", "A learned potential (PET-OMat) gave DFT its first guesses, and found no other low minimum by pushing the atoms around this pair, leaving aside any in which it goes back. Also relaxed: Nb–Y (3.85 Å), 0.18 eV higher; Nb–Y (3.81 Å), 0.28 eV higher; Nb–Y (3.71 Å), 0.67 eV higher."]}, "run_times": {"this_property": ["The learned potential PET-OMat, relaxations of a supercell with an antisite pair (72 atoms, 4 defect positions): 67 s on 16 vCPUs (AMD EPYC).", "r²SCAN relaxation in a fixed cell, 5 runs (72 atoms, 9 k-points): from 72 s (4 steps) to 3.7 min (8 steps) on 16 vCPUs (AMD EPYC), summing to 13 min.", "r²SCAN single point, 9 runs (72 atoms): from 65 s to 2.9 min (both of those: 9 k-points, spin-polarised) on 16 vCPUs, summing to 15 min.", "r²SCAN single point, 2 runs (12 atoms): 3 s (54 k-points) and 13 s (144 k-points) on 4 vCPUs (AMD EPYC).", "Together these used 7.9 vCPU-hours.", "Its runs, timed or not, include those on the perfect crystal."]}}